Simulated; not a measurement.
{"material": "amorphous Hf₆₈Al₂₀Zr₁₂ oxynitride with 28% N", "family": "amorphous high-κ oxides", "design": {"base": "Hf", "second": "Zr", "second_percent": 12, "third": "Al", "third_percent": 20, "fourth": null, "fourth_percent": 0, "nitrogen": 28}, "nominal_atomic_percent": {"Al": 7.5, "Hf": 25.5, "N": 17.5, "O": 45.0, "Zr": 4.5}, "method": "One cell of this glass, which learned potentials quenched from the melt and DFT then relaxed. One cell's values scatter about the glass's. Springs kept the hot anions from pairing. So fast a quench leaves more disorder than a real glass has, and the composition may really crystallise or unmix. VASP then calculated the cells in r²SCAN+rVV10 at one k-point, without spin. A cell counts as relaxed if no force is over 0.15 eV/Å. A learned potential proposes how the ions follow a strain or a field, and directions in which it slides are pinned. That can leave one cell's modulus a fifth too high. The moduli are Voigt's averages, an upper bound. Neighbours are counted within 1.32 times the cation's usual distance to its three nearest anions, and their means are over the cations. The mean bond length averages each kind of bond's median. The formation energy is from the elements' crystals and molecules, whose runs had their own cutoff and k-meshes, with no correction. The electrons' responses are plain r²SCAN's. The spectrum is of independent electrons on a finer mesh, with the empty bands raised by HSE06's shift. Tauc's line is fitted where α is 30,000 to 200,000 per cm, and no gap is given where it ends well below the cells' lowest transitions. The index is at 633 nm, from ε∞ in a finite field, with that spectrum's dispersion.", "check_against_measurements": {"summary": "Against measurements on dense films and bulk glasses of oxides and oxynitrides, this method's mean error, and its root-mean-square error in a change, were: density 1% low and 5% (45 cases); Young's modulus 18% low and 21% (29 cases); index 1% high and 3% (34 cases); dielectric constant κ 3% low and 37% (76 cases); Tauc gap 13% low and 23% (31 cases, and 1 with no value). Over amorphous materials of all sorts, they were 1% high and 2% for 50 bond lengths, and 1% high and 13% for 53 coordination numbers. No formation energy or thermal conductivity was compared.", "properties": {"density": {"bar": "met", "least_change_taken_as_resolved": "12%"}, "Young's modulus": {"bar": "missed, with an error in a change of 21% (23% among films), against a bar of 11% and 64% for predicting no change", "least_change_taken_as_resolved": "26%"}, "refractive index": {"bar": "missed, with an error in a change of 4.1% among films, against a bar of 3.5% and 19% for predicting no change", "least_change_taken_as_resolved": "7%"}, "dielectric constant κ": {"bar": "missed, with an error in a change of 37% (45% among films), against a bar of 15% and 90% for predicting no change", "least_change_taken_as_resolved": "57%"}, "Tauc gap": {"bar": "missed, with an error in a change of 23%, against a bar of 9% and 39% for predicting no change", "least_change_taken_as_resolved": "26%"}, "mean bond length": {"bar": "missed, with an error in a change of 2.7% among films, against a bar of 2% and 22% for predicting no change", "least_change_taken_as_resolved": "4%"}, "mean coordination number": {"bar": "missed, with an error in a change of 13% (15% among films), against a bar of 10% and 69% for predicting no change", "least_change_taken_as_resolved": "17%"}}}, "atoms_in_the_cell": {"Al": 8, "Hf": 26, "N": 18, "O": 45, "Zr": 4}, "density_g_per_cm3": 8.597, "youngs_modulus_gpa": 166.161, "mean_coordination": 5.974, "mean_bond_length_angstrom": 2.108, "formation_energy_ev_per_atom": -3.015, "static_dielectric_constant": 22.25, "refractive_index": 2.297, "tauc_gap_ev": 3.446, "bulk_modulus_gpa": 161.419, "shear_modulus_gpa": 62.54, "electronic_dielectric_constant": 5.026, "hse06_gap_between_levels_at_gamma_ev": 3.794, "failures": [], "structure_from_the_learned_potential": {"cubic_cell_side_angstrom": 10.633, "positions_angstrom": {"Al": [[0.379, 4.485, 0.741], [6.805, 5.725, 4.243], [6.339, 3.009, 2.654], [5.142, 2.9, 10.482], [1.477, 5.963, 3.267], [8.973, 3.813, 5.566], [3.572, 4.685, 1.727], [2.131, 3.569, 9.736]], "Hf": [[6.889, 3.781, 7.966], [0.192, 2.143, 8.212], [4.234, 6.645, 4.941], [8.873, 0.233, 1.822], [5.851, 7.179, 1.343], [3.741, 1.369, 8.207], [0.577, 2.462, 3.064], [6.184, 1.331, 5.931], [1.398, 9.212, 3.284], [1.485, 0.11, 0.09], [3.629, 0.533, 2.38], [2.748, 7.816, 0.38], [0.906, 8.843, 8.121], [4.474, 8.796, 8.709], [9.1, 4.883, 2.945], [1.735, 1.15, 5.516], [8.613, 10.485, 8.494], [1.399, 4.488, 6.077], [9.423, 10.346, 5.381], [3.777, 5.572, 8.201], [6.759, 8.854, 6.644], [7.377, 6.857, 9.012], [4.156, 3.395, 5.43], [6.779, 9.215, 3.429], [10.11, 7.733, 0.797], [3.775, 9.619, 5.665]], "N": [[0.104, 3.531, 9.772], [5.864, 7.232, 3.563], [4.865, 8.518, 0.095], [8.497, 5.557, 4.939], [3.084, 7.319, 8.926], [6.825, 8.995, 8.793], [7.464, 8.868, 1.521], [9.596, 3.129, 4.014], [7.681, 0.185, 6.661], [4.79, 7.903, 6.549], [3.306, 5.192, 6.244], [2.696, 9.649, 1.47], [5.186, 2.733, 7.228], [2.02, 3.036, 4.633], [9.725, 9.178, 7.198], [0.971, 8.703, 10.204], [8.185, 0.365, 10.502], [2.804, 10.566, 4.06]], "O": [[5.553, 10.567, 2.195], [8.027, 8.586, 4.973], [2.057, 9.932, 6.74], [0.09, 0.241, 9.013], [10.237, 3.948, 6.912], [5.834, 5.507, 8.236], [2.84, 8.04, 4.488], [2.209, 4.148, 0.756], [9.187, 4.307, 0.991], [8.753, 2.046, 8.537], [2.055, 2.424, 7.2], [0.343, 6.863, 7.363], [9.513, 6.76, 2.42], [7.464, 2.067, 1.716], [10.178, 1.705, 1.32], [7.019, 4.634, 2.831], [4.919, 10.443, 7.438], [8.428, 5.037, 8.522], [6.753, 3.253, 9.915], [8.165, 0.144, 3.713], [10.474, 9.604, 1.778], [3.936, 3.746, 9.459], [2.09, 1.8, 9.541], [5.487, 4.928, 5.053], [4.037, 6.213, 1.025], [5.544, 2.373, 4.137], [7.567, 2.98, 6.199], [10.48, 1.175, 6.385], [3.161, 5.338, 3.341], [2.975, 10.156, 9.19], [0.349, 0.57, 3.953], [10.589, 8.703, 4.659], [0.555, 6.092, 0.037], [4.835, 3.353, 1.577], [3.815, 1.238, 5.914], [1.815, 4.776, 8.377], [7.803, 7.16, 7.013], [1.469, 7.372, 2.171], [9.232, 7.266, 9.648], [6.887, 6.128, 0.172], [0.591, 4.594, 2.511], [2.102, 1.582, 1.665], [0.685, 5.914, 4.847], [4.932, 1.202, 10.074], [5.689, 10.079, 4.982]], "Zr": [[10.369, 5.527, 8.82], [9.574, 7.237, 5.775], [8.659, 2.603, 10.595], [6.301, 10.146, 0.242]]}}, "structure_relaxed_by_dft": {"cubic_cell_side_angstrom": 10.615, "positions_angstrom": {"Al": [[0.355, 4.499, 0.747], [6.791, 5.721, 4.261], [6.344, 3.027, 2.658], [5.113, 2.855, 10.465], [1.464, 5.978, 3.261], [8.956, 3.784, 5.578], [3.545, 4.64, 1.738], [2.096, 3.544, 9.731]], "Hf": [[6.832, 3.803, 7.938], [0.192, 2.131, 8.193], [4.198, 6.625, 4.944], [8.849, 0.337, 1.828], [5.787, 7.091, 1.345], [3.713, 1.36, 8.216], [0.63, 2.489, 3.05], [6.175, 1.299, 5.927], [1.421, 9.221, 3.263], [1.36, 0.136, 0.162], [3.677, 0.524, 2.311], [2.667, 7.799, 0.382], [0.979, 8.834, 8.135], [4.414, 8.804, 8.684], [9.103, 4.885, 2.982], [1.753, 1.142, 5.498], [8.623, 10.443, 8.457], [1.387, 4.474, 6.071], [9.44, 10.331, 5.361], [3.716, 5.568, 8.209], [6.744, 8.816, 6.622], [7.346, 6.848, 9.01], [4.156, 3.377, 5.425], [6.815, 9.173, 3.397], [10.005, 7.78, 0.834], [3.793, 9.61, 5.614]], "N": [[0.082, 3.545, 9.757], [5.851, 7.218, 3.562], [4.86, 8.446, 0.064], [8.472, 5.531, 4.971], [2.981, 7.345, 8.856], [6.823, 8.995, 8.784], [7.547, 8.814, 1.486], [9.614, 3.119, 4.021], [7.693, 0.165, 6.632], [4.769, 7.888, 6.541], [3.296, 5.174, 6.245], [2.688, 9.642, 1.43], [5.165, 2.729, 7.221], [2.042, 3.047, 4.615], [9.754, 9.159, 7.166], [0.924, 8.699, 10.211], [8.183, 0.406, 10.484], [2.845, 10.572, 4.003]], "O": [[5.596, 10.467, 2.17], [8.042, 8.557, 4.969], [2.076, 9.943, 6.688], [0.096, 0.22, 8.986], [10.212, 3.939, 6.919], [5.778, 5.526, 8.258], [2.849, 8.044, 4.449], [2.179, 4.144, 0.758], [9.164, 4.306, 1.023], [8.761, 2.024, 8.514], [2.062, 2.432, 7.183], [0.35, 6.839, 7.363], [9.535, 6.769, 2.478], [7.507, 2.098, 1.747], [10.228, 1.716, 1.264], [7.009, 4.651, 2.836], [4.943, 10.436, 7.416], [8.391, 5.009, 8.561], [6.709, 3.215, 9.871], [8.168, 0.128, 3.714], [10.478, 9.67, 1.748], [3.902, 3.684, 9.442], [2.038, 1.78, 9.539], [5.471, 4.918, 5.048], [4.0, 6.151, 0.985], [5.556, 2.36, 4.127], [7.546, 2.959, 6.203], [10.482, 1.176, 6.372], [3.144, 5.338, 3.335], [2.906, 10.116, 9.134], [0.385, 0.586, 3.938], [10.593, 8.703, 4.624], [0.514, 6.116, 0.072], [4.837, 3.333, 1.579], [3.819, 1.229, 5.893], [1.798, 4.765, 8.383], [7.8, 7.137, 7.03], [1.471, 7.38, 2.17], [9.189, 7.279, 9.645], [6.89, 6.092, 0.196], [0.59, 4.598, 2.518], [2.133, 1.601, 1.677], [0.684, 5.917, 4.84], [4.882, 1.152, 10.084], [5.711, 10.04, 4.963]], "Zr": [[10.331, 5.547, 8.822], [9.581, 7.241, 5.761], [8.638, 2.657, 10.53], [6.364, 10.039, 0.205]]}}, "run_times": ["melt and quench on the learned potential PET-MAD-S 1.6 (with VASP's single points, to correct its pressure), 6 runs (99 to 101 atoms): 3,632 to 4,183 s each on 4 vCPUs (Intel Xeon).", "r²SCAN+rVV10 relaxation in VASP, 6 runs (99 to 101 atoms): 488 to 1,072 s each on 16 vCPUs (AMD EPYC).", "r²SCAN response to a field in VASP, 4 runs (99 to 101 atoms): 995 to 2,049 s each on 16 vCPUs (AMD EPYC, Intel Xeon).", "r²SCAN+rVV10 force constants in VASP, 4 runs (99 to 101 atoms): 486 to 702 s each on 16 vCPUs (AMD EPYC, Intel Xeon).", "r²SCAN+rVV10 elastic constants in VASP, 6 runs (99 to 101 atoms): 633 to 1,737 s each on 16 vCPUs (AMD EPYC, Intel Xeon).", "HSE06 levels in VASP, 4 runs (99 to 101 atoms): 155 to 242 s each on 16 vCPUs (AMD EPYC, Intel Xeon).", "r²SCAN optical spectrum in VASP, 4 runs (99 to 101 atoms): 460 to 571 s each on 16 vCPUs (AMD EPYC, Intel Xeon)."]}